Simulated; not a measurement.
{"formula": "La2Mg16In", "space_group": "R3m", "property": "relaxed structure and formation energy", "method": {"name": "r²SCAN", "program": "dft", "known_error": "On alloys and other crystals with few anions or none in our tests, it missed measured formation enthalpies by 0.05 eV per atom and volumes by 1.5% on average. Its competing phases and elements may have used any of our builds. Put on one zero, their energies agreed within 0.13 meV per atom in nine of ten, but about one magnetic run in fifty ended in another state."}, "notes": ["A learned potential took the relaxation's first steps, and DFT finished it. No distortion of lower symmetry was looked for, except any that an order of spins or orbitals brings, so the crystal may be unstable against one.", "The hull is built from a list of measured and predicted phases of these elements, in the same method. Most of those were relaxed by a learned potential and then loosely by DFT, which in a few left the potential's cell as it was.", "The states at the Fermi level are averaged over about 0.1 eV.", "A label such as La1 counts that element's sites, in the structure's order.", "The formation energy is relative to double hcp La, hcp Mg and tetragonal In.", "Our list of phases has no other structure of this formula, so none was compared."], "values": {"formation_energy_eV_per_atom": -0.126, "energy_above_hull_meV_per_atom": 9, "cohesive_energy_eV_per_atom": 2.11, "band_gap_eV": 0.0, "states_at_fermi_level_per_eV_per_atom": 0.29, "unenhanced_sommerfeld_coefficient_mJ_per_K2_per_mol_of_atoms": 0.69, "density_g_per_cm3": 2.78, "volume_Å3_per_atom": 24.58, "magnetic_order": "none", "dimensions_of_bonding": 3, "is_polar": true, "nearest_neighbours_Å": {"Mg–Mg": 2.95, "Mg–In": 2.97, "La–In": 3.45, "La–Mg": 3.59}, "neighbours": {"La1": "1 In at 3.45 Å and 18 Mg at 3.62 to 4.04 Å", "La2": "19 Mg at 3.59 to 4.07 Å", "Mg1": "1 In at 2.97 Å, 12 Mg (3 at 3.17, 3 at 3.29 and 6 at 3.40 Å) and 1 La at 3.59 Å", "Mg2": "9 Mg at 2.95 to 3.29 Å and 3 La (1 at 3.77, 1 at 3.80 and 1 at 4.07 Å)", "Mg3": "9 Mg at 2.99 to 3.17 Å, 1 In at 3.14 Å and 2 La at 3.86 and 3.87 Å [icosahedron]", "Mg4": "8 Mg at 2.95 to 3.17 Å, 1 In at 3.26 Å and 3 La (1 at 3.78, 1 at 3.79 and 1 at 4.04 Å) [distorted icosahedron]", "Mg5": "9 Mg at 2.99 to 3.40 Å, 1 In at 3.46 Å and 2 La at 3.62 Å", "In": "13 Mg at 2.97 to 3.46 Å and 1 La at 3.45 Å"}, "lowest_mixture_of_other_formulas": [{"formula": "LaMg12", "space_group": "I4/mmm", "share_of_atoms": 0.855, "formation_energy_eV_per_atom": -0.069, "structure_is_from": "the Materials Project"}, {"formula": "La3Mg4In4", "space_group": "Immm", "share_of_atoms": 0.145, "formation_energy_eV_per_atom": -0.523, "structure_is_from": "Alexandria"}], "energy_above_that_mixture_meV_per_atom": 9}, "structure": {"cell": {"a": 10.306, "c": 15.23}, "sites": [["La", "3a", 0, 0, 0], ["La", "3a", 0, 0, 0.343], ["Mg", "3a", 0, 0, 0.5785], ["Mg", "9b", 0.1646, 0.8354, 0.1581], ["Mg", "9b", 0.1663, 0.8337, 0.5047], ["Mg", "9b", 0.1705, 0.8295, 0.8512], ["Mg", "18c", 0.0331, 0.3664, 0.338], ["In", "3a", 0, 0, 0.7735]], "relaxed_in": "r²SCAN", "before_relaxation": {"source": "a calculated one from the Alexandria database", "space_group": "R3m", "cell": {"a": 10.334, "c": 15.25}, "sites": [["La", "3a", 0, 0, 0], ["La", "3a", 0, 0, 0.3425], ["Mg", "3a", 0, 0, 0.5771], ["Mg", "9b", 0.1642, 0.8358, 0.1577], ["Mg", "9b", 0.1663, 0.8337, 0.5044], ["Mg", "9b", 0.1719, 0.8281, 0.8507], ["Mg", "18c", 0.0313, 0.3646, 0.3376], ["In", "3a", 0, 0, 0.773]]}}, "notes_on_the_results": {"notes": ["The relaxed crystal is itself among the listed phases, one from Alexandria.", "No lower state came from starting with parallel or opposed spins."]}, "run_times": {"relaxation_and_ground_state": ["The learned potential PET-MAD, first guess at the structure, which DFT may not use (19 atoms): 12 s on 4 vCPUs (AMD EPYC).", "r²SCAN single point, 4 runs (19 atoms): from 18 s (80 k-points, light settings) to 28 s (3×3×3 k-mesh, spin-polarised) on 4 vCPUs (AMD EPYC), summing to 90 s.", "r²SCAN single point, 7 runs: from 12 s (19 atoms, 80 k-points, spin-polarised, light settings) to 41 s (38 atoms, 64 k-points, spin-polarised, light settings) on 16 vCPUs (AMD EPYC), summing to 2.5 min.", "r²SCAN relaxation (19 atoms, 108 k-points, 4 steps): 13 s on 16 vCPUs (AMD EPYC).", "r²SCAN single point with band energies (19 atoms, 108 k-points, bands at 69 k-points): 19 s on 16 vCPUs (AMD EPYC).", "Together these used 55 vCPU-minutes."]}}